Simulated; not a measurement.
{"formula": "CeRhIn5", "space_group": "P4/mmm", "property": "the elastic constants, and the bulk, shear and Young's moduli", "method": {"name": "small strains, starting from the crystal as relaxed in r²SCAN+D4", "program": "our DFT code", "run_in": "r²SCAN+D4", "as_run": ["Our DFT code strained the relaxed crystal, in r²SCAN+D4."], "in_general": "The cell is strained slightly along each independent direction, its atoms are relaxed, and the elastic constants are read from the stresses, in the ground state's own method and magnetic order. The moduli are Hill's means for a dense polycrystal at 0 K. They say how a perfect crystal gives at first, and nothing of when it yields or breaks. Our DFT code, VASP or ABINIT gives the forces and stresses, and our own scripts fit the constants to them. Outside our DFT code they also relax the atoms, and they correct VASP's stress for its cutoff."}, "notes": ["Our DFT code strained the relaxed crystal, in r²SCAN+D4."], "caution": "Some of these results are doubtful; see the notes after them.", "values": {"bulk_modulus_in_GPa": 77, "shear_modulus_in_GPa": 46, "Young's_modulus_in_GPa": 114}, "structure": {"cell": {"a": 4.668, "c": 7.503}, "sites": [["Ce", "1a", 0, 0, 0], ["Rh", "1b", 0, 0, 0.5], ["In", "1c", 0.5, 0.5, 0], ["In", "4i", 0, 0.5, 0.3047]], "relaxed_in": "r²SCAN+D4", "starting_structure": "a calculated one from the Materials Project"}, "notes_on_the_results": {"notes": ["Elastic constants in GPa (atoms relaxed under strains of about 2%, x along a and y in the plane of a and b, averaged over magnetic domains): C₁₁ = 143, C₁₂ = 37.8, C₁₃ = 48.5, C₃₃ = 136, C₄₄ = 46.4, C₆₆ = 40.6.", "A polycrystal, by Hill's mean: bulk modulus 76.9 GPa, shear modulus 45.7 GPa, Young's modulus 114 GPa, Poisson's ratio 0.25.", "The constants are rough, as the moments change abruptly under strain.", "A scan of these strained cells with the program dftd4 found no sharp step in D4."], "on_the_method": {"caveats": ["The constants are rough, as the moments change abruptly under strain."]}}, "run_times": {"this_calculation": ["Our DFT code, r²SCAN+D4 relaxation in a fixed cell for the elastic constants, 7 runs (14 atoms, 896 k-points, spin-polarised): from 5.0 min (3 steps) to 16 min (5 steps) on 16 vCPUs, summing to 86 min.", "dftd4, D4 dispersion coefficients under strain (14 atoms): 1 s on 4 vCPUs (AMD EPYC).", "Together these used 23 vCPU-hours."]}}